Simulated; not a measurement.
{"formula": "Ca2MgWO6", "space_group": "C2/m", "property": "band gap", "method": {"name": "HSE06, without phonons or spin–orbit coupling, but for the values that name the coupling", "program": "dft"}, "notes": ["The change that spin–orbit coupling makes to the gap is from HSE06 made self-consistent with it.", "Coordinates of k are in the reciprocal axes of the conventional cell."], "structure": {"cell": {"a": 9.448, "b": 5.486, "c": 5.484, "beta": 125.19}, "sites": [["Ca", "4i", 0.2497, 0, 0.733], ["Mg", "2a", 0, 0, 0], ["W", "2d", 0, 0.5, 0.5], ["O", "4i", 0.2617, 0, 0.1664], ["O", "8j", 0.052, 0.2562, 0.312]], "relaxed_in": "r²SCAN", "starting_structure": "a calculated one from the Alexandria database"}, "values": {"band_gap_eV": 4.68, "gap_type": "direct", "valence_top_at": "zone-boundary point k = (1, 0, 0)", "conduction_bottom_at": "zone-boundary point k = (1, 0, 0)", "least_direct_gap_eV": 4.68, "band_gap_with_spin_orbit_eV": 4.62, "gap_type_with_spin_orbit": "indirect, but nearly direct", "least_direct_gap_with_spin_orbit_eV": 4.65}, "ground_state": {"method": "r²SCAN", "program": "dft", "energy_above_hull_meV_per_atom": 19, "band_gap_eV": 3.64, "band_gap_with_spin_orbit_eV": 3.58, "magnetic_order": "none"}, "notes_on_the_results": {"notes": ["The remaining notes are on the crystal's structure and ground state.", "The crystal lies 19 meV per atom above another structure of this formula, a measured one (COD 2013468) in space group P2_1/c."], "on_the_method": {"known_error": "In our tests on 35 oxides of early transition metals to which it gave over 4 eV, HSE06's gap was always wider than the measured one, mostly an edge of absorption, by 1.0 eV on average."}}, "run_times": {"this_property": ["HSE06 single point with band energies, 2 runs (10 atoms): 11 s (3×3×3 k-mesh, bands at 1 k-point) and 12 s (48 k-points, bands at 7 k-points) on 16 vCPUs (AMD EPYC).", "HSE06+SOC single point with band energies (10 atoms, 3×3×3 k-mesh, bands at 1 k-point): 34 s on 16 vCPUs (AMD EPYC).", "Together these used 15 vCPU-minutes."]}}